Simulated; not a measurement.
{"formula": "Ga2Te3", "space_group": "Imm2", "property": "large polarons", "method": {"name": "r²SCAN+rVV10, by Fröhlich's model and Feynman's solution of it, from the band masses, the Born charges and the vibrations at Γ, with the response to a field in r²SCAN", "program": "dft", "known_error": "In our tests on six simple semiconductors and halides, the electrons' coupling lay within 20% of the value that follows from measurements in five (listed by Devreese, arXiv:cond-mat/0004497) and was half of it in CuCl (whose measured phonon we took from memory), and holes, edges of d or f bands and compounds of Pb, Bi or Po weren't tested."}, "notes": ["Spin–orbit coupling is left out. Where an edge is made of the levels of Te, other than s levels, it can change that carrier's mass severalfold, and the other values change with the mass.", "Masses are in electron masses, at the polar phonons' energy from each band edge, and α is the Fröhlich coupling. The model leaves out short-range forces, which can trap a carrier whatever its α.", "Here k is in the reciprocal vectors of the cell that is given.", "The remaining notes are on the crystal's structure and ground state.", "Without spin–orbit coupling, a narrow gap in r²SCAN+rVV10 of a compound of Sb, Te, Hg or Tl can be too wide as well as too narrow."], "caution": "Some of these results are doubtful; see the notes after them.", "structure": {"cell": {"a": 4.155, "b": 12.533, "c": 6.013}, "sites": [["Ga", "4d", 0, 0.1613, 0], ["Te", "2a", 0, 0, 0.2603], ["Te", "4d", 0, 0.3439, 0.2208]], "relaxed_in": "r²SCAN+rVV10", "starting_structure": "a calculated one from the Materials Project"}, "values": {"electron_frohlich_coupling": null, "electron_polaron_binding_meV": null, "electron_polaron_mass_m_e": null, "hole_frohlich_coupling": 0.497, "hole_polaron_binding_meV": 11, "hole_polaron_mass_m_e": 0.69, "mean_longitudinal_polar_phonon_meV": 22}, "ground_state": {"method": "r²SCAN+rVV10", "program": "dft", "energy_above_hull_meV_per_atom": 11, "magnetic_order": "none"}, "notes_on_the_results": {"notes": ["ε∞ is 9.66 and ε₀ is 12.4, and 1/ε∞ − 1/ε₀, as a mean over directions, is 0.0228. The longitudinal polar modes that screen most lie between 12 and 30 meV.", "Electrons, at a point near k = (0, 1, 0.35): the conductivity mass is 0.23, and α uses ⟨√m⟩² = 0.25. Summed over the polar modes, α is 0.29, and with a mean phonon of 22 meV the length √(ħ/2mω) is 25.9 Å. The polaron is bound by 6.4 meV, and its mass is 0.24. With the band's anisotropy, the coupling is taken to add to the polaron's mass as α = 0.35 would in a round band. By direction and band, the masses run from about 0.13 to 0.77 or more, so one mass stands for them only roughly. None of these numbers for the electrons counts as a value, since in r²SCAN+rVV10 another valley at a point near k = (0.37, 1, 0), or a flat stretch of the band, lies within 0.05 eV of their edge, and the model leaves that out.", "Holes, at the zone-boundary point k = (0, 1, 0): the conductivity mass is 0.61, and α uses ⟨√m⟩² = 0.82. Summed over the polar modes, α is 0.50, and with a mean phonon of 23 meV the length √(ħ/2mω) is 14.3 Å. The polaron is bound by 11.4 meV, and its mass is 0.69. With the band's anisotropy, the coupling is taken to add to the polaron's mass as α = 0.75 would in a round band. By direction and band, the masses run from about 0.26 to 3.1 or more, so one mass stands for them only roughly.", "With so narrow a calculated gap, ε∞ and a light band's mass can be far off, and the polarons' values with them.", "The remaining notes are on the crystal's structure and ground state.", "The crystal lies 11 meV per atom above another structure of this formula, one from the Materials Project in space group Cc."]}, "run_times": {"this_property": ["r²SCAN+rVV10 finite-difference Γ-point phonons with their ground state (5 atoms, 243 k-points): 35 s on 16 vCPUs (AMD EPYC).", "r²SCAN DFPT permittivity and Born charges with their ground state (5 atoms, 243 k-points, further k-points of its own for the field's response): 45 s on 16 vCPUs (AMD EPYC).", "r²SCAN+rVV10 single point with band energies, 6 runs (5 atoms, 135 k-points): from 9 s (bands at 1 k-point) to 22 s (bands at 106 k-points) on 4 vCPUs (AMD EPYC), summing to 78 s.", "Together these used 27 vCPU-minutes."]}}